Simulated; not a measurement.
{"material": "amorphous Si₄O₅N₂", "defect": "La in place of Si", "method": "These results are calculated by density functional theory, in the hybrid HSE06 unless a key names another functional. The film is modelled by 6 periodic cells, with no surface, which were chosen from 32 for a low energy, a wide gap and few dangling bonds. First learned NEP potentials quenched them from the melt at about 4 K/ps and a chosen density, with springs against gas molecules, and the learned PET-MAD-S 1.6 annealed those. r²SCAN then aged each by keeping whichever of over 100 local disturbances lowered it, and r²SCAN+rVV10 relaxed it to zero stress. Plain r²SCAN then relaxed its atoms once more. Each site is a random Si atom of a cell. The film only relaxes about the defect, and isn't melted or annealed with it, so an impurity that was there during growth may be bonded otherwise. Our plane-wave PAW DFT code relaxed each charge at fixed volume and spin, first in r²SCAN (500 eV) from distorted starts and from the neighbouring charges' structures, and then in HSE06 (450 eV) from the best of those, at the k-point (¼, ¼, ¼), with Γ too for the band edges. Spin–orbit coupling and zero-point motion are left out. Charged cells have Kumagai and Oba's correction, and vertical levels that of Gake et al., both in our own code, with the film's dielectric constants from perturbation theory in r²SCAN, at Γ in one to three of its cells.", "known_error": "In our tests, mostly on vacancies, H and main-group guests in oxides and nitrides, a site's thermodynamic level in HSE06 moved by 0.05 eV in VASP at the same structures (root mean square), by 0.2 in a cell four times as large, and by 0.2 with 60% more starts, which moved a mean of six sites by 0.1. Most hardly moved, and a few by 1 eV or more. Those starts moved HSE06's vertical levels by 0.4 eV, and formation energies in both HSE06 and r²SCAN by 0.2, apart from two sites in Si₃N₄. Where we compared them, HSE06's gaps of such cells lay from about 1.5 eV under measured ones (SiO₂ and AlN) to about 1 over (Nb₂O₅), so whether a level near an edge is in a real film's gap isn't settled.", "check_against_measurements": "We found no measured level of an identified defect in an amorphous nitride. In HSE06, eleven vertical levels in amorphous oxides were 0.9 eV from measured absorption, photoemission and detrapping energies (root mean square), which misses our bar of 0.6, though an absorption also has the attraction that these leave out. The error in a change was 1.2 eV, against 2.1 for predicting none. HSE06's thermodynamic levels in two silicate glasses failed against redox potentials in melts: under 80% of pairs were in order, and changes were worse than predicting none. A melt compensates each charge and these cells don't, and the errors follow the defect's charge, by about 1 eV for each unit.", "warnings": ["Some of these results are doubtful; see the notes after them."], "definitions": "A level is the Fermi level at which two relaxed charges are equal in energy, whatever barrier lies between them. A vertical level keeps the atoms of its first charge, and has no attraction between electron and hole. Each method's edges are its own highest filled and lowest empty levels of the same cell with nothing added. They can be tail states, and they and the film's own traps can lie on the miscoordinated atoms that a fast quench leaves. U is the level at which a charge gains an electron less that at which it loses one. It is given only at sites where every carrier is on or beside the defect, and the spin on the La changes in both steps with no bond between anions made or broken, so its mean needn't be the difference of the mean levels. A carrier counts as spread if under about half of it lies in a sphere of 15 atoms' volume. So small a cell can't hold a shallow, hydrogen-like state. A state with no unpaired electron is spin-restricted. Each method has its own state of each charge, which is the lowest that it found, except that one with a spread carrier has to be 0.7 eV lower to count, and one with a carrier trapped elsewhere 0.5 eV. Charges that weren't tried can be lower, as the film itself can trap further carriers. A bond is any contact within 0.45 Å of the covalent radii's sum that no third atom bridges at over 80°. Formation energies have the Fermi level at the method's own valence edge, and exchange atoms with double hcp La and Si. They leave out what the glass itself gained, where undoing the defect shows a gain. If the La held all the change, its formal valence would be the charge plus 4. An atom's spin or share is that in its Voronoi cell.", "charges_tried": ["0", "−1"], "site": "1 of 6", "place_angstrom": [1.83, 5.39, 1.9], "bonds_of_the_Si_that_was_there_in_r2scan": "N at 1.71, N at 1.72, N at 1.73, N at 1.78 Å", "the_host_cells_atoms_by_number_of_bonds_in_r2scan": {"N": {"3": 20}, "O": {"2": 50}, "Si": {"4": 40}}, "structure_before_relaxing_made_from_the_r2scan_host": {"lattice_angstrom": [[11.574, -0.04, 0.203], [-0.044, 11.236, -0.075], [0.204, -0.074, 11.599]], "positions_angstrom": {"N1": [2.67, 6.9, 1.96], "N2": [1.54, 3.91, 9.04], "N3": [3.67, 4.65, 10.01], "N4": [10.98, 0.37, 2.3], "N5": [0.62, 5.3, 3.11], "N6": [0.27, 7.25, 7.81], "N7": [1.15, 5.14, 0.28], "N8": [6.5, 8.74, 4.16], "N9": [10.29, 5.96, 1.54], "N10": [2.75, 3.07, 4.61], "N11": [1.92, 1.65, 2.44], "N12": [7.87, 10.14, 11.27], "N13": [1.7, 2.28, 6.72], "N14": [1.36, 7.11, 5.52], "N15": [8.42, 1.54, 7.54], "N16": [3.26, 4.47, 2.18], "N17": [1.49, 9.8, 2.0], "N18": [11.43, 2.34, 4.51], "N19": [8.1, 7.32, 2.9], "N20": [2.43, 0.16, 0.03], "O21": [5.03, 6.6, 9.18], "O22": [5.14, 10.23, 11.0], "O23": [9.09, 9.21, 4.62], "O24": [10.49, 8.68, 2.41], "O25": [7.11, 7.86, 7.9], "O26": [2.79, 9.64, 9.6], "O27": [0.71, 4.52, 5.67], "O28": [4.56, 1.7, 6.12], "O29": [4.95, 10.43, 5.58], "O30": [8.1, 6.98, 5.73], "O31": [11.71, 1.29, 11.48], "O32": [6.52, 8.1, 10.41], "O33": [8.93, 1.25, 0.52], "O34": [4.67, 2.24, 2.72], "O35": [6.33, 2.94, 8.44], "O36": [5.36, 6.6, 2.75], "O37": [9.65, 4.29, 3.81], "O38": [0.66, 7.75, 0.39], "O39": [8.67, 1.97, 4.79], "O40": [6.57, 4.82, 10.17], "O41": [9.39, 6.57, 8.12], "O42": [7.19, 5.27, 7.56], "O43": [3.96, 11.08, 2.03], "O44": [6.07, 8.76, 1.37], "O45": [10.72, 8.95, 6.55], "O46": [6.19, 0.11, 3.42], "O47": [8.95, 7.99, 0.44], "O48": [11.11, 3.14, 2.02], "O49": [4.96, 9.07, 8.33], "O50": [9.83, 3.55, 6.44], "O51": [6.29, 0.99, 0.99], "O52": [2.81, 6.11, 7.8], "O53": [3.79, 3.86, 7.25], "O54": [8.78, 3.76, 8.95], "O55": [-0.03, 10.13, 4.14], "O56": [10.63, 6.48, 5.3], "O57": [3.46, 11.07, 7.55], "O58": [9.87, 8.58, 9.67], "O59": [10.29, 10.28, -0.01], "O60": [2.61, 8.63, 7.2], "O61": [1.62, 1.22, 9.22], "O62": [2.36, 2.65, 11.34], "O63": [7.38, 11.01, 5.55], "O64": [10.97, 2.32, 8.45], "O65": [6.02, 0.39, 7.92], "O66": [7.38, 1.24, 10.1], "O67": [10.99, 6.29, 10.4], "O68": [3.18, 8.76, 0.27], "O69": [9.99, 0.11, 6.04], "O70": [4.81, 6.0, 0.34], "Si71": [4.82, 0.29, 6.83], "Si72": [9.46, 7.47, 1.89], "Si73": [10.55, 7.19, 9.12], "Si74": [10.32, 9.93, 5.36], "Si75": [7.99, 6.66, 7.31], "Si76": [7.72, 0.6, 11.55], "Si77": [11.48, 6.28, 0.26], "Si78": [3.31, 2.71, 6.21], "Si79": [10.71, 4.64, 2.61], "Si80": [1.97, 8.3, 1.23], "Si81": [9.33, 9.21, 11.08], "Si82": [0.55, 5.83, 4.74], "Si83": [7.03, 1.47, 8.54], "Si84": [4.16, 6.0, 1.83], "Si85": [5.09, 5.49, 10.39], "Si86": [9.56, 2.81, 7.87], "Si87": [7.22, 4.23, 8.8], "Si88": [0.19, 1.89, 2.67], "Si89": [10.39, 0.54, 0.69], "Si90": [3.44, 9.58, 8.15], "Si91": [3.52, 10.02, 10.98], "Si92": [2.18, 4.1, 10.68], "Si93": [6.43, 7.84, 2.67], "Si94": [6.4, 9.29, 11.47], "Si95": [2.42, 0.09, 1.76], "Si96": [11.45, 9.98, 2.73], "Si97": [1.88, 7.21, 7.16], "Si98": [5.89, 7.92, 8.93], "Si99": [1.03, 2.44, 8.3], "Si100": [5.31, 0.81, 2.28], "Si101": [11.34, 7.48, 6.39], "Si102": [2.99, 4.64, 8.42], "Si103": [8.55, 0.85, 5.99], "Si104": [1.13, 3.0, 5.26], "Si105": [1.7, 1.26, 10.84], "Si106": [8.04, 8.01, 4.49], "Si107": [6.23, 10.35, 4.61], "Si108": [3.19, 2.88, 2.95], "Si109": [9.87, 3.07, 4.88], "La110": [1.83, 5.39, 1.9]}}, "gap_in_hse06_ev": 5.95, "gap_in_r2scan_ev": 4.99, "levels": [{"charges": "0/−1", "above_valence_edge_in_hse06_ev": 1.71, "below_conduction_edge_in_hse06_ev": 4.24, "above_valence_edge_in_r2scan_ev": 1.11, "notes_on_hse06": ["Here the spin changes on the atoms beside the La, and hardly on the La itself."]}], "vertical_levels": [{"from_charge": "0", "to_charge": "−1", "above_valence_edge_in_hse06_ev": 3.14, "below_conduction_edge_in_hse06_ev": 2.81}, {"from_charge": "−1", "to_charge": "0", "above_valence_edge_in_hse06_ev": 0.63, "below_conduction_edge_in_hse06_ev": 5.31}], "states_in_hse06": [{"charge": "0", "unpaired_electrons": 1, "carriers": "on or beside the defect", "lowest_of_the_charges_tried_at_fermi_levels": "below 1.71 eV", "formation_energy_in_r2scan_ev": 3.76, "bonds_of_the_added_La": "N at 2.27, N at 2.30, N at 2.33, O at 2.47, O at 2.64, N at 2.64, N at 2.92 Å", "atoms_with_most_spin": [{"atom": "N1", "spin": 0.86, "from_the_added_atom_angstrom": 2.6, "bonds": "Si at 1.78, Si at 1.79, La at 2.64 Å"}], "other_minima": [{"uncorrected_energy_over_this_in_hse06_ev": 0.14, "unpaired_electrons": 1}, {"uncorrected_energy_over_this_in_hse06_ev": 0.32, "unpaired_electrons": 1}], "unpaired_electrons_tried_in_either_method": [1], "starts": {"HSE06": 3, "r²SCAN": 9}, "largest_force_ev_per_angstrom": 0.026, "relaxed_positions_of_atoms_that_moved_over_0.15_angstrom": {"N1": [2.8, 6.88, 1.87], "N2": [1.61, 3.85, 8.67], "N3": [3.69, 4.58, 9.76], "N5": [0.33, 5.36, 3.35], "N6": [0.28, 7.32, 7.97], "N7": [1.01, 5.28, -0.43], "N13": [1.75, 2.08, 6.62], "N14": [1.22, 7.11, 5.61], "N16": [3.82, 4.35, 2.36], "O27": [0.78, 4.44, 5.83], "O34": [4.84, 2.02, 3.04], "O36": [5.5, 6.56, 2.66], "O37": [9.41, 4.18, 3.79], "O41": [9.35, 6.76, 8.09], "O46": [6.28, -0.11, 3.36], "O52": [2.86, 6.12, 7.64], "O53": [3.89, 3.83, 7.03], "O56": [10.5, 6.3, 5.68], "O58": [9.8, 8.78, 9.64], "O62": [2.25, 2.8, 11.2], "O67": [10.65, 6.48, 10.46], "O70": [4.64, 5.93, 0.26], "Si73": [10.46, 7.36, 9.14], "Si77": [11.41, 6.34, 0.13], "Si79": [10.54, 4.75, 2.76], "Si82": [0.41, 5.76, 4.95], "Si84": [4.28, 5.88, 1.86], "Si92": [2.1, 4.16, 10.26], "Si99": [1.05, 2.33, 8.15], "Si101": [11.24, 7.44, 6.57], "Si102": [3.07, 4.62, 8.16], "Si108": [3.49, 2.87, 3.11], "La110": [1.64, 4.52, 1.62]}}, {"charge": "−1", "unpaired_electrons": 0, "lowest_of_the_charges_tried_at_fermi_levels": "above 1.71 eV", "formation_energy_in_r2scan_ev": 4.87, "correction_included_in_hse06_ev": 0.17, "bonds_of_the_added_La": "N at 2.29, N at 2.30, N at 2.35, N at 2.35, O at 2.67, O at 2.94 Å", "unpaired_electrons_tried_in_either_method": [0], "starts": {"HSE06": 1, "r²SCAN": 8}, "largest_force_ev_per_angstrom": 0.026, "relaxed_positions_of_atoms_that_moved_over_0.15_angstrom": {"N1": [2.97, 6.98, 2.07], "N2": [1.64, 3.8, 8.75], "N3": [3.7, 4.6, 9.83], "N5": [0.04, 5.37, 3.54], "N6": [0.26, 7.43, 8.06], "N7": [0.93, 5.12, -0.34], "N13": [1.78, 2.08, 6.63], "N14": [1.1, 7.06, 5.7], "N16": [3.78, 4.35, 2.27], "O27": [0.75, 4.36, 5.93], "O34": [4.8, 2.05, 3.04], "O36": [5.62, 6.48, 2.66], "O37": [9.29, 3.99, 3.68], "O38": [0.75, 7.55, 0.62], "O39": [8.63, 1.75, 4.8], "O41": [9.32, 6.82, 8.21], "O45": [10.57, 8.89, 6.58], "O46": [6.32, -0.04, 3.38], "O48": [11.2, 3.25, 2.09], "O50": [9.74, 3.45, 6.35], "O53": [3.84, 3.92, 7.04], "O56": [10.4, 6.17, 5.99], "O58": [9.76, 8.84, 9.7], "O63": [7.39, 10.86, 5.63], "O64": [11.02, 2.25, 8.31], "O67": [10.68, 6.55, 10.54], "O68": [3.09, 8.75, 0.15], "Si73": [10.45, 7.43, 9.23], "Si79": [10.46, 4.67, 2.75], "Si80": [2.12, 8.22, 1.32], "Si81": [9.28, 9.33, 11.16], "Si82": [0.26, 5.68, 5.12], "Si84": [4.31, 5.94, 1.85], "Si92": [2.13, 4.08, 10.38], "Si99": [1.08, 2.32, 8.17], "Si101": [11.16, 7.41, 6.69], "Si102": [3.04, 4.64, 8.24], "Si103": [8.55, 0.7, 6.05], "Si108": [3.42, 2.89, 3.03], "Si109": [9.76, 2.91, 4.82], "La110": [1.63, 5.06, 1.9]}}], "notes_on_the_results": {"warnings": ["HSE06 often shares a hole between two O in silica, as at five of our six sites of Al there, where spin resonance finds it on one."]}}